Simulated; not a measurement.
{"formula": "LaFe2Al2B", "space_group": "P4/mmm", "property": "orbital make-up of the electronic states", "method": {"name": "r²SCAN, with Löwdin's projections of the states", "program": "our DFT code", "known_error": "In our tests on 61 crystals, our DFT code and VASP agreed within 0.05 eV on a centre and 1 point on a share nine times in ten, but another choice of orbitals often changes a share by 10 to 60% of itself, and typically moves a centre by 0.1 eV, or by 0.3 for an early metal's d and 0.7 for a metal's p."}, "notes": ["Our DFT code projects the states on free atoms' orbitals, made orthogonal by Löwdin's method, and our own script averages over energy, so counts and shares are approximate.", "A shell's centre is the mean energy of the middle 80% of its filled states, over all its element's atoms, and its marks are the means around their 10% and 90% points. Its count includes its share of the bonds, so a formally empty shell has one too.", "Energies are from the Fermi level, and states are counted down to −12 eV, or −17 for La 5d, Al 3p and B 2p. A shell may have gaps between its marks, so its centre is a mean and needn't be a level. Weight in a distant band can pull a mark far out, and the centre too.", "Densities of states are of both spins, and are converged to about 5%, except beside narrow peaks and in dips. Those at the Fermi level are averaged over about 0.1 eV, so beside a steep edge they take in its tail.", "The rest of the states lies in shells that aren't named, such as most elements' outer s, or in no orbital, as between the atoms. Most metals' empty p shells aren't projected on, so their neighbours' counts and shares take in part of that weight.", "The d shell of La is wide enough to take in part of the neighbours' states, so its weight in the filled states and at the Fermi level can be too high.", "The f shell of La is empty in the free atom, so its count is mixed in from other states, and its weight in the filled states and at the Fermi level depends much on the projection.", "The remaining notes are on the crystal's structure and ground state.", "r²SCAN puts the magnetic metals Cr, Fe and Co too low in energy beside many of their compounds, so one that has been made can seem unstable, most of all where that element is among its competing phases.", "r²SCAN can give a metal moments that are too large, or that the real one lacks, and can choose the wrong order."], "caution": "The crystal's structure or ground state is in some doubt; see the notes after the results.", "structure": {"cell": {"a": 4.063, "c": 5.776}, "sites": [["La", "1a", 0, 0, 0], ["Fe", "2e", 0, 0.5, 0.5], ["Al", "2h", 0.5, 0.5, 0.2507], ["B", "1b", 0, 0, 0.5]], "relaxed_in": "r²SCAN", "starting_structure": "a calculated one, made by putting other elements into a structure from the Materials Project or the Crystallography Open Database and relaxing it with the learned potential PET-OMat"}, "values": {"filled_shells": {"La 5d": {"electrons_per_atom": 2.4, "centre_eV": -2.24, "lower_mark_eV": -6.1, "upper_mark_eV": -0.3}, "La 4f": {"electrons_per_atom": 0.1, "centre_eV": -1.76, "lower_mark_eV": -4.7, "upper_mark_eV": -0.3}, "Fe 3d": {"electrons_per_atom": 6.8, "centre_eV": -2.39, "lower_mark_eV": -4.3, "upper_mark_eV": -0.7}, "Al 3p": {"electrons_per_atom": 2.2, "centre_eV": -2.8, "lower_mark_eV": -8.5, "upper_mark_eV": -0.7}, "B 2p": {"electrons_per_atom": 2.6, "centre_eV": -3.22, "lower_mark_eV": -6.2, "upper_mark_eV": -1.3}}, "states_at_the_fermi_level_per_eV_per_atom": 0.37, "mean_states_per_eV_per_atom_in_ranges_from_the_fermi_level": {"−1.5 to 0 eV": 0.71, "−0.3 to 0 eV": 0.52, "0 to 0.3 eV": 0.43, "0 to 1.5 eV": 0.54}, "shares_at_the_fermi_level_percent": {"Fe 3d": 41, "La 5d": 31, "Al 3p": 16, "B 2p": 3, "La 4f": 2, "the rest": 7}, "states_at_the_fermi_level_per_eV_per_atom_of_its_element": {"La 5d": 0.69, "La 4f": 0.039, "Fe 3d": 0.46, "Al 3p": 0.17, "B 2p": 0.067}}, "ground_state": {"method": "r²SCAN", "program": "our DFT code", "energy_above_hull_meV_per_atom": 111, "magnetic_order": "antiferromagnetic"}, "notes_on_the_results": {"notes": ["Within 1.5 eV of the Fermi level the density of states, per eV and atom and averaged over about 0.1 eV, is highest (1.11) at the lower end of that range. Within 1.5 eV of the Fermi level it is lowest (0.37) at +0.05 eV.", "The remaining notes are on the crystal's structure and ground state.", "In its magnetic order, a distortion strains the crystal by up to 1.0%, which is averaged out in the structure that is given."]}, "run_times": {"this_property": ["Our DFT code, r²SCAN single point with density of states (12 atoms, 6×6×6 k-mesh, 12×12×12 k-mesh for the density of states, spin-polarised): 68 s on 16 vCPUs (AMD EPYC)."]}}